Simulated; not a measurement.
{"formula": "IrTe6Br3", "space_group": "R-3c", "property": "point defect", "of": {"defect": "interstitial H"}, "method": {"name": "HSE06 supercell at one k-point, with the atoms held where r²SCAN+rVV10 left them after a search in PBEsol, and corrected for its size", "program": "VASP 6.6.1, with our DFT code for the band gap and the permittivities, and pydefect 0.10.1 for the correction", "known_error": "Hydrogen's levels were 0.09 eV from measured ones on average in eight semiconductors."}, "notes": ["Charges from +1 to −1 were calculated, in a supercell of 60 atoms whose images lie 9.8 Å apart. There, at one mean-value k-point, away from Γ, VASP relaxed twelve defect structures with PBEsol, and then, with r²SCAN+rVV10, the best at each charge that the defect held. A relaxation stops, often at its first step in the second functional, once it is predicted to gain under 4 meV more in the first or 8 meV in the second, and that gain is counted. One that runs out of steps may have up to 50 meV left. The size correction (after Kumagai and Oba) uses a static permittivity of 13 to 44 by axis.", "Only its likeliest places were calculated, so a lower one may have been missed. Only the nearest neighbours are listed, so longer bonds may be left out.", "The remaining notes are on the crystal's structure and ground state.", "In our tests on compounds of Rh, Ir, Pd, Pt or Au with oxygen or a halogen, the gap in r²SCAN+rVV10 was typically 30 to 50% narrower than HSE06's, which may itself be too wide.", "With spin–orbit coupling a gap in r²SCAN+rVV10 is usually too narrow, so it needn't be nearer the real one than the gap without."], "caution": "The crystal's structure or ground state is in some doubt; see the notes after the results.", "structure": {"cell": {"a": 14.773, "c": 9.832}, "sites": [["Ir", "6a", 0, 0, 0.25], ["Te", "36f", 0.0746, 0.1715, 0.0951], ["Br", "18e", 0.7296, 0, 0.25]], "relaxed_in": "r²SCAN+rVV10", "starting_structure": "a calculated one from the Materials Project"}, "values": {"host_band_gap_eV": 1.67, "stable_charges": [1, -1], "transition_levels": [{"charges": "+1/-1", "above_valence_band_eV": 1.34, "below_conduction_band_eV": 0.32}]}, "ground_state": {"method": "r²SCAN+rVV10", "program": "our DFT code", "energy_above_hull_meV_per_atom": 0, "magnetic_order": "none"}, "notes_on_the_results": {"notes": ["VASP then ran HSE06 on four of the defect's structures and on the perfect cell, with the atoms held. Those are the states that were stable in r²SCAN or might become so, and the hybrid hasn't tested any other charge. The valence-band top is the perfect cell's highest level, moved by r²SCAN's step from its k-point to the true top, and the gap of 1.7 eV is HSE06's by our DFT code. These values leave out spin–orbit coupling, which narrows the ground state's gap by 0.32 eV.", "As the Fermi level rises through the gap, the defect's charge goes from +1 to −1. (+1/−1) lies 1.34 eV above the valence-band top and 0.32 eV below the conduction-band bottom. It takes more than one electron at once (negative U), and there the charge 0 lies 0.15 eV higher.", "Counting from the valence-band top, the study from r²SCAN+rVV10's energies, in the same gap, has (+1/−1) at 1.30 eV.", "At a charge of +1, it has 2 Br at 1.67 to 1.71 Å. At a charge of −1, it has 1 Te at 1.74 Å, and 2 Br atoms have moved 0.7 to 0.8 Å off their sites.", "The remaining notes are on the crystal's structure and ground state.", "The ground state's band edges weren't searched for again with spin–orbit coupling, so its gap with that may be too wide."]}, "run_times": {"this_property": ["Our DFT code, r²SCAN single point, 2 runs (20 atoms): 15 s (3×3×3 k-mesh) and 26 s (4×4×4 k-mesh) on 4 vCPUs (AMD EPYC).", "Our DFT code, r²SCAN single point with band energies, 2 runs (20 atoms, 3×3×3 k-mesh): 13 s (bands at 21 k-points) and 18 s (bands at 37 k-points) on 16 vCPUs (AMD EPYC).", "Our DFT code, r²SCAN single point with band energies (20 atoms, 28 k-points, bands at 4 k-points): 24 s on 4 vCPUs (AMD EPYC).", "Our DFT code, HSE06 single point with band energies (20 atoms, 3×3×3 k-mesh, bands at 2 k-points): 3.2 min on 16 vCPUs (AMD EPYC).", "Our DFT code, r²SCAN DFPT Γ-point phonons, permittivity and Born charges with their ground state (20 atoms, 54 k-points, further k-points of its own for the field's response): 4.2 min on 16 vCPUs (AMD EPYC).", "Our DFT code, r²SCAN DFPT Γ-point phonons with their ground state (20 atoms, 175 k-points): 4.8 min on 16 vCPUs (AMD EPYC).", "pydefect, finite-size charge corrections, 26 runs: 2 to 7 s each on 4 vCPUs (AMD EPYC), summing to 1.7 min.", "Its runs, timed or not, include those on the perfect crystal, and the semilocal search for the defect's structures."]}}